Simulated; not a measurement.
{"series": "XPS lines: The electrode's outermost Ti site at interface 1, in a stack of amorphous HfO₂ between TiN(001) electrodes with 5.2 more O per nm², by what takes it", "what_changes": "what takes it. The atom with the hole differs too, as each member says", "about": "These values are gathered from the members' own records, and the series may have further members that aren't given here. A pair of members is compared in the methods that have both. The methods disagree on it if two put it in opposite orders, each by more than any stated margin, and it's otherwise too close to tell if one is within that margin. Signs are counted likewise. A percentage is null where the mean size is within the margin. Agreement between methods doesn't show that they're right.", "quantities": [{"quantity": "the change that the defect makes in an atom's N 1s binding energy, in eV", "methods_and_checks": ["XPS binding energies by ΔSCF in VASP 6.6.1, with plane waves to 420 eV and PAW potentials, in the meta-GGA r²SCAN, the meta-GGA LAK and the GGA PBEsol, each self-consistent. A binding energy is the total energy with one core electron taken from one atom, less the ground state's, with the atoms held. The valence electrons relax about the hole. The hole is spherical and has no spin, and the other core electrons are frozen, so there are no multiplets, spin–orbit splittings, satellites or widths. The structures were relaxed beforehand in our DFT code's r²SCAN. The runs have the one k-point (¼, ¼, 0), 0.2 eV of Gaussian smearing and no spin. The electron goes to the Fermi level, so the cell stays neutral. The hole's periodic images are removed by this study's own model of a Gaussian charge between grounded plates, with the oxide's calculated optical permittivity. The metal's electrons screen the hole, partly on its own atom, whose gain is counted in the bands within about 1 eV of the Fermi level. Holes are made only in the metal and within about 5.5 Å of it, since in so small a cell a further one and its images can pull the oxide's conduction band down to the Fermi level. The defect has the lowest form that a search found near its site, from starts that were built by rule or proposed by learned potentials. It's named as it was built, and its bonds show what it became. Only a few of the added and near atoms have a hole. Most near ones were picked for a bond to an added atom or for the largest change of their potential in our DFT code, so they aren't typical. The Fermi level sets its charge. Its own images are removed by that model too, with the static permittivity and a charge that is fitted to the far atoms' levels. Each binding energy is calculated as a difference from the same line in a gas, and put on an absolute scale by the measured N 1s at 405.56 eV in NH₃ (as given in Huang, J. Chem. Theory Comput., 20, 7990, 2024). A shift uses no measured value. Against measurements, this study's HSE06 values (r²SCAN's at metals) were off on average by 0.32 eV (28.4%) in 55 shifts of atoms at interfaces or defects (with the right sign in 50 of the 51 of 0.3 eV or more), 0.33 eV (12.1%) in 16 shifts between layers (with the right sign in 16 of the 16 of 0.3 eV or more) and 0.42 eV (42% of a typical shift of 1 eV) in 38 lines counted from another element's or from a metal's Fermi level. Our marks are 25% with nine right signs in ten for each of the first two groups, and 0.5 eV for the third. By those, the first misses. Without GeO₂'s values, whose miss led us to change Ge's PAW file, the first group was 0.29 eV (26.6%) off, and the first misses. 49 more measured values have no calculated one. A measured peak's assignment to a bonding is itself often inferred, and some were measured on another shell, as Ga's and Ge's 3d. As a test of the frozen core, HSE06's shifts between gas molecules were set against all-electron ΔSCF in PySCF: N 1s was, on average over 5 shifts, 0.07 eV (2%) off. Each value is one atom's, in one small model, and atoms of one bonding differ by a few tenths of an eV in a glass. The core is frozen but for the hole."], "members": [{"member": "Al in place of Ti (built at Ti117), 0.9 Å outside the electrode's outer plane at interface 1: N113, bonded to the added Al, with bonds to three Ti and one Al", "note": "With the defect, Al302 lies 1.5 Å from the site of Ti117, on which it was put; 13 bonds beyond the defect's own atoms have formed or broken, so the changes include a rearrangement of the stack.", "r²SCAN": -0.47, "LAK": -0.46, "PBEsol": -0.51}, {"member": "Si in place of Ti (built at Ti117), 0.9 Å outside the electrode's outer plane at interface 1: N113, bonded to the added Si, with bonds to three Ti and one Si", "note": "With the defect, Si302 lies 1.6 Å from the site of Ti117, on which it was put; 12 bonds beyond the defect's own atoms have formed or broken, so the changes include a rearrangement of the stack.", "r²SCAN": -0.13, "LAK": -0.1, "PBEsol": -0.2}, {"member": "a vacancy of Ti (built at Ti117), in the electrode's outer plane at interface 1: N112, 2.2 Å from the defect's centre, with bonds to four Ti", "note": "With the defect, Ti116 lies 1.8 Å from its own site in the clean stack.", "r²SCAN": -0.49, "LAK": -0.49, "PBEsol": -0.52}], "agreement": {"margin": 0.1, "all methods": {"on_each_member's_sign": {"agree": 2, "disagree": 0, "too_close_to_tell": 1}, "on_each_pair's_order": {"agree": 2, "disagree": 0, "too_close_to_tell": 1}}, "LAK against r²SCAN": {"on_each_member's_sign": {"agree": 2, "disagree": 0, "too_close_to_tell": 1}, "on_each_pair's_order": {"agree": 2, "disagree": 0, "too_close_to_tell": 1}, "mean_difference": 0.0133, "mean_absolute_difference_as_percent_of_the_mean_size": 3.7, "mean_absolute_difference_in_changes_between_members_as_percent_of_their_mean_size": 8.3}, "PBEsol against r²SCAN": {"on_each_member's_sign": {"agree": 3, "disagree": 0}, "on_each_pair's_order": {"agree": 2, "disagree": 0, "too_close_to_tell": 1}, "mean_difference": -0.0467, "mean_absolute_difference_as_percent_of_the_mean_size": 12.8, "mean_absolute_difference_in_changes_between_members_as_percent_of_their_mean_size": 11.1}}}, {"quantity": "the change that the defect makes in an atom's O 1s binding energy, in eV", "methods_and_checks": ["XPS binding energies by ΔSCF in VASP 6.6.1, with plane waves to 420 eV and PAW potentials, in the meta-GGA r²SCAN, the meta-GGA LAK and the GGA PBEsol, each self-consistent. A binding energy is the total energy with one core electron taken from one atom, less the ground state's, with the atoms held. The valence electrons relax about the hole. The hole is spherical and has no spin, and the other core electrons are frozen, so there are no multiplets, spin–orbit splittings, satellites or widths. The structures were relaxed beforehand in our DFT code's r²SCAN. The runs have the one k-point (¼, ¼, 0), 0.2 eV of Gaussian smearing and no spin. The electron goes to the Fermi level, so the cell stays neutral. The hole's periodic images are removed by this study's own model of a Gaussian charge between grounded plates, with the oxide's calculated optical permittivity. The metal's electrons screen the hole, partly on its own atom, whose gain is counted in the bands within about 1 eV of the Fermi level. Holes are made only in the metal and within about 5.5 Å of it, since in so small a cell a further one and its images can pull the oxide's conduction band down to the Fermi level. The defect has the lowest form that a search found near its site, from starts that were built by rule or proposed by learned potentials. It's named as it was built, and its bonds show what it became. Only a few of the added and near atoms have a hole. Most near ones were picked for a bond to an added atom or for the largest change of their potential in our DFT code, so they aren't typical. The Fermi level sets its charge. Its own images are removed by that model too, with the static permittivity and a charge that is fitted to the far atoms' levels. Each binding energy is calculated as a difference from the same line in a gas, and put on an absolute scale by the measured O 1s at 539.9 eV in H₂O (as given in Huang, J. Chem. Theory Comput., 20, 7990, 2024). A shift uses no measured value. Against measurements, this study's HSE06 values (r²SCAN's at metals) were off on average by 0.32 eV (28.4%) in 55 shifts of atoms at interfaces or defects (with the right sign in 50 of the 51 of 0.3 eV or more), 0.33 eV (12.1%) in 16 shifts between layers (with the right sign in 16 of the 16 of 0.3 eV or more) and 0.42 eV (42% of a typical shift of 1 eV) in 38 lines counted from another element's or from a metal's Fermi level. Our marks are 25% with nine right signs in ten for each of the first two groups, and 0.5 eV for the third. By those, the first misses. Without GeO₂'s values, whose miss led us to change Ge's PAW file, the first group was 0.29 eV (26.6%) off, and the first misses. 49 more measured values have no calculated one. A measured peak's assignment to a bonding is itself often inferred, and some were measured on another shell, as Ga's and Ge's 3d. Of the shifts in the first two groups, O's 12 were 0.50 eV (32.1%) off. As a test of the frozen core, HSE06's shifts between gas molecules were set against all-electron ΔSCF in PySCF: O 1s was, on average over 15 shifts, 0.02 eV (1%) off. Each value is one atom's, in one small model, and atoms of one bonding differ by a few tenths of an eV in a glass. The core is frozen but for the hole."], "members": [{"member": "Al in place of Ti (built at Ti117), 0.9 Å outside the electrode's outer plane at interface 1: O223, bonded to the added Al, with bonds to two Hf and one Al", "note": "With the defect, Al302 lies 1.5 Å from the site of Ti117, on which it was put; 13 bonds beyond the defect's own atoms have formed or broken, so the changes include a rearrangement of the stack.", "r²SCAN": 0.65, "LAK": 0.67, "PBEsol": 0.59}, {"member": "Si in place of Ti (built at Ti117), 0.9 Å outside the electrode's outer plane at interface 1: O223, bonded to the added Si, with bonds to two Hf and one Si", "note": "With the defect, Si302 lies 1.6 Å from the site of Ti117, on which it was put; 12 bonds beyond the defect's own atoms have formed or broken, so the changes include a rearrangement of the stack.", "r²SCAN": 1.2, "LAK": 1.25, "PBEsol": 1.1}, {"member": "a vacancy of Ti (built at Ti117), in the electrode's outer plane at interface 1: O223, 1.7 Å from the defect's centre, with bonds to one Hf and one Ti", "note": "With the defect, Ti116 lies 1.8 Å from its own site in the clean stack.", "r²SCAN": -0.07, "LAK": -0.05, "PBEsol": -0.09}], "agreement": {"margin": 0.1, "all methods": {"on_each_member's_sign": {"agree": 2, "disagree": 0, "too_close_to_tell": 1}, "on_each_pair's_order": {"agree": 3, "disagree": 0}}, "LAK against r²SCAN": {"on_each_member's_sign": {"agree": 2, "disagree": 0, "too_close_to_tell": 1}, "on_each_pair's_order": {"agree": 3, "disagree": 0}, "mean_difference": 0.03, "mean_absolute_difference_as_percent_of_the_mean_size": 4.7, "mean_absolute_difference_in_changes_between_members_as_percent_of_their_mean_size": 2.4}, "PBEsol against r²SCAN": {"on_each_member's_sign": {"agree": 2, "disagree": 0, "too_close_to_tell": 1}, "on_each_pair's_order": {"agree": 3, "disagree": 0}, "mean_difference": -0.06, "mean_absolute_difference_as_percent_of_the_mean_size": 9.4, "mean_absolute_difference_in_changes_between_members_as_percent_of_their_mean_size": 6.3}}}]}